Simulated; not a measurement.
{"formula": "MgPdO3", "space_group": "R3c", "property": "band gap", "method": {"name": "HSE06, without phonons or spin–orbit coupling, but for the values that name the coupling", "program": "dft", "known_error": "We have no test on such crystals, and in our tests on nine compounds of Pd, Pt or Ir without moments, none an oxide, fluoride or chloride, HSE06 missed the measured gap by 0.3 eV on average, either way."}, "notes": ["Coordinates of k are in the reciprocal axes of the conventional cell."], "values": {"band_gap_eV": 2.14, "gap_type": "direct", "valence_top_at": "zone-boundary point k = (0, 0.5, 1)", "conduction_bottom_at": "zone-boundary point k = (0, 0.5, 1)", "least_direct_gap_eV": 2.14, "band_gap_with_spin_orbit_eV": 2.14}, "structure": {"cell": {"a": 5.121, "c": 13.665}, "sites": [["Mg", "6a", 0, 0, 0], ["Pd", "6a", 0, 0, 0.2026], ["O", "18b", 0.0372, 0.3626, 0.2724]], "relaxed_in": "r²SCAN", "starting_structure": "a calculated one from the Open Quantum Materials Database"}, "ground_state": {"method": "r²SCAN", "program": "dft", "energy_above_hull_meV_per_atom": 33, "band_gap_eV": 1.01, "magnetic_order": "none"}, "notes_on_the_results": {"notes": ["Spin–orbit coupling doesn't change the gap in r²SCAN on this structure, and so is taken not to change HSE06's."]}, "run_times": {"this_property": ["HSE06 single point with band energies (10 atoms, 196 k-points, bands at 2 k-points): 45 s on 16 vCPUs (AMD EPYC).", "r²SCAN+SOC single point with band energies (10 atoms, 108 k-points, with a search for the band edges over many further k-points): 14 s on 16 vCPUs (AMD EPYC).", "Together these used 16 vCPU-minutes.", "Of these, the runs added for a study of the band edges with spin–orbit coupling (methods run: r²SCAN+SOC) used 3.7 vCPU-minutes.", "A calculation may also rest on runs that weren't added for it."]}}